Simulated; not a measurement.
{"material": "W(110) on SiO₂(0001) (quartz structure)", "family": "metal films on oxides and halides", "design": {"metal": "W(110)", "substrate": "SiO2(0001)"}, "interface": "W(110) on SiO₂(0001) (quartz structure)", "metal_structure": "bcc", "model": "A clean film on a clean face, at 0 K. It is strained to a common cell with at least six of its atoms to a layer, and never to a smaller one or a multiple of that, even where the two lattices match, so it usually meets the face at many different sites. The work of adhesion is the work to part them, or twice the metal's surface energy if that is less. The contact angle follows from it by the Young–Dupré equation.", "method": "r²SCAN+rVV10 with PAW, in the DFT code. The learned potential PET-MAD searched for the face's reconstruction and the film's placing, and DFT relaxed the lowest that it found, with the ceramic's lower half held and the film's outer layers rigid. There is no dipole correction. The metal's surface energy is for the film's own strain, by r²SCAN+rVV10, with its own PAW datasets and a smooth cutoff centred on 330 eV. The crystal was strained in the plane as the film is, and its planes' spacing was relaxed. A slab of eight such planes, with one cell in the plane and so no room to reconstruct, was relaxed, and counted from that crystal. With no strain that method gives 3.91 J/m², against 3.91 at 450 eV in the DFT code. Each material's crystal and the ceramic's surface energy were calculated once beforehand, and aren't among this design's timed runs. The crystals are from the DFT code, and a surface energy whose method isn't given above is from the DFT code.", "check_against_measurements": {"summary": "The work of adhesion was compared with published wetting, mostly read at second hand (Harding 1970, Ogino 1973, Li 1992, Gladkikh 2015, and others). Nearly all is of liquid drops, whose works were divided by 0.78, the median ratio of the liquids' measured tensions to the calculated surface energies. On 46 pairs, changes were 0.73 J/m² off, against 0.84 for predicting none, but changes of substrate alone were no better than predicting none, and Fe, Co and Ni on silica came out about 1 J/m² too low. So the least change is supported only for a change of metal. A single contact angle, fitted to all pairs, does better, at 0.60. Pairs that reacted in the laboratory were left out, though some are allowed here, such as Ti on MgO. The angle was not scored, and the height and the barrier are unchecked. Three pairs that were found later, on Y₂O₃ and BaTiO₃, were missed by 0.4 to 0.6 J/m², and leave those figures nearly as they are. Only 16 of the listed crystals were compared, so the rest are unchecked, as are films of Sb, Bi and compounds.", "properties": {"work of adhesion": {"bar": "missed, with an error in a change of 0.73 J/m² where at most 0.45 was allowed, and 73% of signs right where 80% were needed", "least_change_taken_as_resolved": "0.8 J/m²"}}, "failed": {"a work of adhesion's change between two substrates": "an error in a change of 0.68 J/m², against a bar of 0.45 and 0.60 for predicting no change"}}, "caution": "Some of these results are doubtful; see the notes after them.", "work_of_adhesion_J_per_m2": 0.32, "work_to_part_J_per_m2": 0.32, "work_to_part_before_sides_relax_J_per_m2": 0.33, "work_to_part_by_PET_MAD_J_per_m2": 0.01, "given_back_as_sides_relax_J_per_m2": {"film": 0.0, "ceramic": 0.01}, "contact_angle_degrees": 157, "metal_surface_energy_J_per_m2": 3.86, "ceramic_surface_energy_mean_of_both_faces_J_per_m2": 0.79, "first_layer_above_highest_ceramic_atom_angstrom": 3.29, "first_layer_to_nearest_ceramic_atom": {"W–O": {"least_angstrom": 3.32, "mean_angstrom": 3.59, "film_atoms": 11, "film_atoms_near_the_least": 7, "near_means_within_angstrom": 0.35}, "W–Si": {"least_angstrom": 4.06, "mean_angstrom": 4.23, "film_atoms": 11, "film_atoms_near_the_least": 9, "near_means_within_angstrom": 0.35}}, "in_the_top_angstrom_of_a_cell_of_the_bare_face": "3 O and 2 Si", "area_angstrom2": 82.3, "film_principal_strains": [0.0623, -0.0038], "angle_as_laid_between_film_shortest_in_plane_bond_and_face_shortest_repeat_degrees": 7.6, "k_mesh": [3, 3, 1], "electron_barrier_with_HSE06_edges_eV": 2.51, "ceramic_HSE06_gap_on_its_mesh_eV": 7.91, "barrier_range_over_the_middle_atoms_eV": 0.15, "barrier_definition": "The bulk's HSE06 conduction edge, lined up on the electrostatic potential at the slab's middle atoms, less the slab's r²SCAN+rVV10 Fermi level. The range is the span of those atoms' line-ups. That span is between single sites of a thin, relaxed slab, and isn't the mean's error. In 173 test designs the innermost atoms alone moved the mean by at most about 0.25 eV.", "structure_relaxed_by_PET_MAD": {"cell_angstrom": [[-7.309, 4.22, 0.0], [-4.873, -8.44, 0.0], [0.0, 0.0, 34.394]], "elements": ["O", "O", "O", "O", "Si", "Si", "Si", "Si", "O", "O", "O", "O", "O", "O", "O", "O", "Si", "Si", "Si", "Si", "O", "O", "O", "O", "O", "O", "O", "O", "Si", "Si", "Si", "Si", "O", "O", "O", "O", "O", "O", "O", "O", "Si", "Si", "Si", "Si", "O", "O", "O", "O", "O", "O", "O", "O", "Si", "Si", "Si", "Si", "O", "O", "O", "O", "O", "O", "O", "O", "Si", "Si", "Si", "Si", "O", "O", "O", "O", "O", "O", "O", "O", "Si", "Si", "Si", "Si", "O", "O", "O", "O", "O", "O", "O", "O", "Si", "Si", "Si", "Si", "O", "O", "O", "O", "O", "O", "O", "O", "Si", "Si", "Si", "Si", "O", "O", "O", "O", "W", "W", "W", "W", "W", "W", "W", "W", "W", "W", "W", "W", "W", "W", "W", "W", "W", "W", "W", "W", "W", "W", "W", "W", "W", "W", "W", "W", "W", "W", "W", "W", "W", "W", "W", "W", "W", "W", "W", "W", "W", "W", "W", "W"], "positions_angstrom": [[-10.335, -1.933, 5.584], [-7.899, -6.153, 5.584], [-7.899, 2.287, 5.584], [-5.462, -1.933, 5.584], [-3.616, -4.767, 6.124], [-8.488, -4.767, 6.124], [-1.179, -0.547, 6.124], [-6.052, -0.547, 6.124], [-7.525, -3.543, 5.731], [-5.089, -7.763, 5.731], [-5.089, 0.677, 5.731], [-2.652, -3.543, 5.731], [-5.078, -4.5, 5.5], [-9.951, -4.5, 5.5], [-2.642, -0.28, 5.5], [-7.515, -0.28, 5.5], [-5.991, -3.343, 6.151], [-10.864, -3.343, 6.151], [-3.554, 0.877, 6.151], [-8.427, 0.877, 6.151], [-6.196, -0.663, 7.738], [-3.76, -4.883, 7.738], [-8.633, -4.883, 7.738], [-1.324, -0.663, 7.738], [-5.859, -3.395, 7.778], [-10.732, -3.395, 7.778], [-3.422, 0.825, 7.778], [-8.295, 0.825, 7.778], [-4.939, -4.351, 8.711], [-9.812, -4.351, 8.711], [-2.503, -0.132, 8.711], [-7.375, -0.132, 8.711], [-8.338, -1.294, 9.27], [-5.902, -5.514, 9.27], [-5.902, 2.926, 9.27], [-3.466, -1.294, 9.27], [-4.233, -3.663, 9.984], [-9.106, -3.663, 9.984], [-1.797, 0.557, 9.984], [-6.67, 0.557, 9.984], [-3.574, -2.298, 10.525], [-8.447, -2.298, 10.525], [-6.011, -6.518, 10.525], [-6.011, 1.922, 10.525], [-6.968, -2.517, 11.128], [-4.532, -6.737, 11.128], [-4.532, 1.703, 11.128], [-2.095, -2.517, 11.128], [-4.524, -1.733, 11.708], [-9.397, -1.733, 11.708], [-6.96, -5.953, 11.708], [-6.96, 2.487, 11.708], [-6.004, -1.959, 12.306], [-3.567, -6.179, 12.306], [-8.44, -6.179, 12.306], [-1.131, -1.959, 12.306], [-6.522, -0.566, 12.936], [-4.056, -4.77, 12.932], [-8.912, -4.77, 12.955], [-1.648, -0.581, 12.976], [-5.975, -3.051, 13.507], [-10.852, -3.06, 13.499], [-3.564, 1.141, 13.49], [-8.436, 1.135, 13.489], [-5.035, -4.218, 14.084], [-9.908, -4.215, 14.096], [-2.632, -0.01, 14.119], [-7.499, -0.023, 14.095], [-8.317, -1.268, 14.726], [-5.914, -5.455, 14.631], [-5.9, 2.97, 14.626], [-3.486, -1.228, 14.756], [-4.232, -3.642, 15.372], [-9.153, -3.616, 15.407], [-1.831, 0.623, 15.38], [-6.687, 0.59, 15.356], [-3.741, -2.239, 15.97], [-8.602, -2.221, 15.979], [-6.162, -6.4, 15.89], [-6.163, 2.009, 15.871], [-7.366, -2.579, 16.99], [-4.864, -6.711, 16.827], [-4.874, 1.684, 16.817], [-2.476, -2.554, 16.955], [-4.821, -1.57, 16.993], [-9.624, -1.442, 16.983], [-7.184, -5.622, 16.893], [-7.219, 2.767, 16.854], [-7.248, -2.654, 18.602], [-4.765, -6.829, 18.434], [-4.781, 1.582, 18.424], [-2.318, -2.596, 18.563], [-8.694, -2.366, 19.289], [-6.232, -6.665, 19.099], [-6.233, 1.814, 19.088], [-3.74, -2.338, 19.299], [-6.678, -4.092, 19.043], [-11.452, -4.032, 18.848], [-4.214, 0.162, 18.9], [-9.063, 0.19, 19.032], [-7.2, -5.516, 18.498], [-7.169, 2.966, 18.449], [-4.769, -1.308, 18.581], [-9.639, -1.248, 18.582], [-3.849, -5.658, 19.077], [-8.701, -5.708, 19.026], [-1.329, -1.429, 19.074], [-6.24, -1.536, 19.197], [-13.334, -8.165, 22.347], [-16.203, -8.565, 22.356], [-12.677, -5.477, 22.357], [-15.539, -5.87, 22.336], [-18.42, -6.233, 22.346], [-13.976, -10.864, 22.325], [-11.994, -2.802, 22.367], [-14.88, -3.188, 22.355], [-10.454, -7.782, 22.362], [-14.198, -0.478, 22.356], [-9.765, -5.101, 22.355], [-12.223, -9.317, 24.443], [-15.094, -9.701, 24.442], [-11.557, -6.63, 24.446], [-14.436, -7.014, 24.444], [-17.31, -7.396, 24.444], [-8.007, -3.558, 24.441], [-10.885, -3.943, 24.443], [-13.775, -4.332, 24.448], [-16.649, -4.714, 24.444], [-13.105, -1.643, 24.449], [-15.982, -2.025, 24.446], [-13.328, -8.166, 26.659], [-16.207, -8.55, 26.659], [-12.664, -5.481, 26.659], [-15.543, -5.864, 26.659], [-18.422, -6.248, 26.659], [-13.992, -10.852, 26.659], [-11.999, -2.795, 26.659], [-14.878, -3.179, 26.659], [-10.449, -7.783, 26.659], [-14.214, -0.494, 26.659], [-9.784, -5.097, 26.659], [-12.22, -9.317, 28.894], [-15.1, -9.701, 28.894], [-11.556, -6.632, 28.894], [-14.435, -7.015, 28.894], [-17.315, -7.399, 28.894], [-8.012, -3.563, 28.894], [-10.892, -3.946, 28.894], [-13.771, -4.33, 28.894], [-16.65, -4.714, 28.894], [-13.106, -1.644, 28.894], [-15.986, -2.028, 28.894]]}, "structure_relaxed_by_DFT": {"cell_angstrom": [[-7.309, 4.22, 0.0], [-4.873, -8.44, 0.0], [0.0, 0.0, 34.394]], "elements": ["O", "O", "O", "O", "Si", "Si", "Si", "Si", "O", "O", "O", "O", "O", "O", "O", "O", "Si", "Si", "Si", "Si", "O", "O", "O", "O", "O", "O", "O", "O", "Si", "Si", "Si", "Si", "O", "O", "O", "O", "O", "O", "O", "O", "Si", "Si", "Si", "Si", "O", "O", "O", "O", "O", "O", "O", "O", "Si", "Si", "Si", "Si", "O", "O", "O", "O", "O", "O", "O", "O", "Si", "Si", "Si", "Si", "O", "O", "O", "O", "O", "O", "O", "O", "Si", "Si", "Si", "Si", "O", "O", "O", "O", "O", "O", "O", "O", "Si", "Si", "Si", "Si", "O", "O", "O", "O", "O", "O", "O", "O", "Si", "Si", "Si", "Si", "O", "O", "O", "O", "W", "W", "W", "W", "W", "W", "W", "W", "W", "W", "W", "W", "W", "W", "W", "W", "W", "W", "W", "W", "W", "W", "W", "W", "W", "W", "W", "W", "W", "W", "W", "W", "W", "W", "W", "W", "W", "W", "W", "W", "W", "W", "W", "W"], "positions_angstrom": [[-10.335, -1.933, 5.584], [-7.899, -6.153, 5.584], [-7.899, 2.287, 5.584], [-5.462, -1.933, 5.584], [-3.616, -4.767, 6.124], [-8.488, -4.767, 6.124], [-1.179, -0.547, 6.124], [-6.052, -0.547, 6.124], [-7.525, -3.543, 5.731], [-5.089, -7.763, 5.731], [-5.089, 0.677, 5.731], [-2.652, -3.543, 5.731], [-5.078, -4.5, 5.5], [-9.951, -4.5, 5.5], [-2.642, -0.28, 5.5], [-7.515, -0.28, 5.5], [-5.991, -3.343, 6.151], [-10.864, -3.343, 6.151], [-3.554, 0.877, 6.151], [-8.427, 0.877, 6.151], [-6.196, -0.663, 7.738], [-3.76, -4.883, 7.738], [-8.633, -4.883, 7.738], [-1.324, -0.663, 7.738], [-5.859, -3.395, 7.778], [-10.732, -3.395, 7.778], [-3.422, 0.825, 7.778], [-8.295, 0.825, 7.778], [-4.939, -4.351, 8.711], [-9.812, -4.351, 8.711], [-2.503, -0.132, 8.711], [-7.375, -0.132, 8.711], [-8.338, -1.294, 9.27], [-5.902, -5.514, 9.27], [-5.902, 2.926, 9.27], [-3.466, -1.294, 9.27], [-4.233, -3.663, 9.984], [-9.106, -3.663, 9.984], [-1.797, 0.557, 9.984], [-6.67, 0.557, 9.984], [-3.574, -2.298, 10.525], [-8.447, -2.298, 10.525], [-6.011, -6.518, 10.525], [-6.011, 1.922, 10.525], [-6.968, -2.517, 11.128], [-4.532, -6.737, 11.128], [-4.532, 1.703, 11.128], [-2.095, -2.517, 11.128], [-4.524, -1.733, 11.708], [-9.397, -1.733, 11.708], [-6.96, -5.953, 11.708], [-6.96, 2.487, 11.708], [-6.004, -1.959, 12.306], [-3.567, -6.179, 12.306], [-8.44, -6.179, 12.306], [-1.131, -1.959, 12.306], [-6.507, -0.553, 12.918], [-4.053, -4.764, 12.915], [-8.92, -4.766, 12.929], [-1.637, -0.562, 12.939], [-5.99, -3.073, 13.481], [-10.865, -3.077, 13.478], [-3.568, 1.134, 13.473], [-8.439, 1.131, 13.473], [-5.049, -4.236, 14.076], [-9.922, -4.233, 14.086], [-2.633, -0.023, 14.097], [-7.5, -0.028, 14.083], [-8.332, -1.293, 14.636], [-5.909, -5.501, 14.579], [-5.901, 2.935, 14.587], [-3.482, -1.274, 14.656], [-4.257, -3.649, 15.353], [-9.152, -3.632, 15.371], [-1.838, 0.595, 15.357], [-6.699, 0.578, 15.343], [-3.733, -2.236, 15.923], [-8.597, -2.223, 15.924], [-6.158, -6.424, 15.87], [-6.156, 1.997, 15.867], [-7.326, -2.556, 16.878], [-4.853, -6.734, 16.781], [-4.86, 1.677, 16.787], [-2.447, -2.549, 16.862], [-4.793, -1.507, 16.906], [-9.623, -1.432, 16.894], [-7.185, -5.632, 16.839], [-7.202, 2.772, 16.828], [-7.214, -2.634, 18.504], [-4.75, -6.831, 18.404], [-4.758, 1.593, 18.41], [-2.308, -2.604, 18.487], [-8.678, -2.4, 19.149], [-6.224, -6.661, 19.038], [-6.22, 1.805, 19.05], [-3.757, -2.384, 19.161], [-6.616, -4.066, 18.916], [-11.436, -4.032, 18.811], [-4.168, 0.17, 18.849], [-9.025, 0.186, 18.917], [-7.18, -5.498, 18.455], [-7.162, 2.963, 18.438], [-4.749, -1.287, 18.513], [-9.619, -1.252, 18.508], [-3.829, -5.646, 18.991], [-8.684, -5.674, 18.969], [-1.342, -1.424, 19.002], [-6.24, -1.482, 19.071], [-13.334, -8.164, 22.45], [-16.211, -8.554, 22.451], [-12.674, -5.478, 22.458], [-15.55, -5.866, 22.448], [-18.424, -6.239, 22.453], [-13.985, -10.853, 22.44], [-12.001, -2.797, 22.461], [-14.881, -3.176, 22.451], [-10.458, -7.776, 22.455], [-14.21, -0.486, 22.458], [-9.784, -5.096, 22.45], [-12.225, -9.315, 24.538], [-15.1, -9.699, 24.535], [-11.561, -6.629, 24.539], [-14.44, -7.015, 24.537], [-17.316, -7.396, 24.538], [-8.014, -3.559, 24.536], [-10.892, -3.944, 24.536], [-13.777, -4.329, 24.538], [-16.653, -4.711, 24.536], [-13.109, -1.642, 24.54], [-15.987, -2.026, 24.536], [-13.331, -8.164, 26.74], [-16.21, -8.548, 26.74], [-12.666, -5.479, 26.74], [-15.546, -5.862, 26.74], [-18.425, -6.246, 26.74], [-13.995, -10.85, 26.74], [-12.002, -2.793, 26.74], [-14.881, -3.177, 26.74], [-10.451, -7.781, 26.74], [-14.217, -0.492, 26.74], [-9.787, -5.095, 26.74], [-12.223, -9.315, 28.975], [-15.102, -9.699, 28.975], [-11.559, -6.63, 28.975], [-14.438, -7.013, 28.975], [-17.317, -7.397, 28.975], [-8.015, -3.561, 28.975], [-10.894, -3.944, 28.975], [-13.774, -4.328, 28.975], [-16.653, -4.712, 28.975], [-13.109, -1.642, 28.975], [-15.988, -2.026, 28.975]]}, "notes_on_the_results": {"warnings": ["To fit the cell, the film's area is enlarged by over 5%. The metal's surface energy is that strained film's. The comparison with measurements used unstrained ones, so it doesn't test this one.", "The work to part, the contact angle and any cap on the work of adhesion are the strained film's too. A thick film or a drop would shed the strain, and its values would need a less strained cell."]}, "run_times": ["search of a film's placings with PET-MAD (152 atoms): 108 s on 16 vCPUs (AMD EPYC).", "r²SCAN+rVV10 relaxation of a slab, 5 runs (44 to 152 atoms): 46 to 246 s each on 16 vCPUs (AMD EPYC).", "r²SCAN+rVV10 relaxation of a joined cell (152 atoms): 325 s on 16 vCPUs (AMD EPYC).", "r²SCAN+rVV10 relaxation of a bare slab, 2 runs (108 atoms): 145 to 209 s each on 16 vCPUs (AMD EPYC, Intel Xeon).", "r²SCAN+rVV10 relaxation of a bare film in the DFT code, 2 runs (44 atoms): 95 to 251 s each on 16 vCPUs (AMD EPYC, Intel Xeon).", "r²SCAN+rVV10 single point of a crystal (9 atoms): 11 s on 16 vCPUs (Intel Xeon).", "HSE06 single point of a crystal (9 atoms): 10 s on 16 vCPUs (AMD EPYC).", "r²SCAN+rVV10 single point of a joined cell (152 atoms): 74 s on 16 vCPUs (AMD EPYC).", "r²SCAN+rVV10 relaxation of a metal's crystal and slab, 2 runs (8 atoms): 17 to 21 s each on 16 vCPUs (AMD EPYC)."]}